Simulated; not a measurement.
{"formula": "SrB2Se4", "space_group": "R-3", "property": "spin–orbit splittings at the band edges", "method": {"name": "r²SCAN with spin–orbit coupling", "program": "dft", "known_error": "In our tests on 11 semiconductors with no atom heavier than tellurium, r²SCAN's split-off energies were typically 5% under the measured ones (in Carrier and Wei, arXiv:cond-mat/0403409), while its gaps are usually too narrow, and its spin splittings have had only one test against measurement (Sakano et al., arXiv:1205.3005)."}, "notes": ["The bands, and so the gap, were made self-consistent with spin–orbit coupling, with no atom moved.", "The crystal has an inversion, which with time reversal keeps every level twofold, so no band's spins are split.", "Coordinates of k are in the reciprocal axes of the conventional cell.", "The remaining notes are on the crystal's structure and ground state.", "The gap in r²SCAN+rVV10 is typically 20 to 30% too narrow, by our tests."], "caution": "The crystal's structure or ground state is in some doubt; see the notes after the results.", "structure": {"cell": {"a": 9.148, "c": 22.025}, "sites": [["Sr", "3a", 0, 0, 0], ["Sr", "6c", 0, 0, 0.1947], ["B", "18f", 0.0343, 0.2178, 0.5832], ["Se", "18f", 0.0369, 0.2361, 0.4121], ["Se", "18f", 0.0507, 0.2815, 0.9074]], "relaxed_in": "r²SCAN+rVV10", "starting_structure": "a guess, made by putting other elements into another crystal's structure, and relaxing or resizing it with learned potentials"}, "values": {"r²SCAN_gap_without_the_coupling_eV": 2.72, "r²SCAN_gap_with_the_coupling_eV": 2.71, "valence_top_at": "zone-boundary point k = (0, 0.5, 1)", "conduction_bottom_at": "zone-boundary point k = (0, 0.5, 1)", "valence_spin_splitting_meV": 0, "valence_spin_splitting_coefficient_α_eV_Å": 0, "conduction_spin_splitting_meV": 0, "conduction_spin_splitting_coefficient_α_eV_Å": 0}, "ground_state": {"method": "r²SCAN+rVV10", "program": "dft", "energy_above_hull_meV_per_atom": 53, "magnetic_order": "none"}, "notes_on_the_results": {"notes": ["Without the coupling, neither edge is a threefold level that lies clear of the other bands, so no split-off energy is given.", "The remaining notes are on the crystal's structure and ground state.", "Another structure of this formula, one from our own calculations in space group Cccm, lies 52 meV per atom below the crystal."]}, "run_times": {"this_property": ["r²SCAN single point, 2 runs (21 atoms): 37 s (4×4×4 k-mesh) and 41 s (16 k-points) on 4 vCPUs (Intel Xeon).", "r²SCAN single point with band energies, 2 runs (21 atoms, 16 k-points): 9 s (bands at 24 k-points) and 12 s (bands at 43 k-points) on 16 vCPUs.", "r²SCAN single point with band energies (21 atoms, 16 k-points, bands at 15 k-points): 37 s on 4 vCPUs (Intel Xeon).", "r²SCAN+SOC single point with band energies (21 atoms, 16 k-points, with a search for the band edges over many further k-points): 12 s on 16 vCPUs (AMD EPYC).", "Together these used 16 vCPU-minutes."]}}